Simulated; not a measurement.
{"formula": "SrCaCuF6", "space_group": "P-31c", "property": "band gap and magnetic moments under pressure", "method": {"name": "r²SCAN, from cells of slightly less and more volume with the shape and atoms relaxed, at 0 K", "program": "dft", "known_error": "In our tests of r²SCAN on nine mostly stiff crystals without moments, the gap's dE/d ln V was on average 1.0 eV from the measured one and its dE/dP 7 meV per GPa, though a soft crystal's error per GPa can be many times that, and those tests say nothing of a magnet's slopes."}, "notes": ["The remaining notes are on the crystal's structure and ground state.", "r²SCAN can choose the wrong magnetic order, or give one to a crystal that really has none."], "caution": "Some of these results are doubtful; see the notes after them.", "structure": {"cell": {"a": 5.589, "c": 10.282}, "sites": [["Sr", "2b", 0, 0, 0], ["Ca", "2c", "1/3", "2/3", 0.25], ["Cu", "2d", "2/3", "1/3", 0.25], ["F", "12i", 0.0291, 0.367, 0.6397]], "relaxed_in": "r²SCAN", "starting_structure": "a calculated one from the Alexandria database"}, "values": {"gap_slope_with_pressure_meV_per_GPa": -9.7, "gap_slope_with_log_volume_eV": 0.6, "least_direct_gap_slope_with_log_volume_eV": 0.62, "log_moment_slope_with_log_volume": 0.0, "hydrostatic_bulk_modulus_GPa": 61.4}, "ground_state": {"method": "r²SCAN", "program": "dft", "energy_above_hull_meV_per_atom": 105, "band_gap_eV": 1.16, "magnetic_order": "ferromagnetic", "kind_of_order_is_decided_in_this_method": false}, "notes_on_the_results": {"notes": ["With 2% less and more volume (steps of 0.02 in ln V), and the shape and atoms relaxed, in the same magnetic order, the pressure changes by +1.27 and −1.18 GPa, which is a bulk modulus of 61.4 GPa. Each 1% of volume changes a by 0.16% and c by 0.69%.", "The r²SCAN gap changes by −12 meV when squeezed and by +12 meV when stretched, so dE/d ln V is 0.60 eV and dE/dP is −9.7 meV per GPa.", "The least direct gap changes by −12 meV when squeezed and by +13 meV when stretched, so its dE/d ln V is 0.62 eV and its dE/dP is −10.0 meV per GPa.", "The integral of the spin density's size, which is 0.12 μB per atom, changes by −0.01% when squeezed and by +0.01% when stretched, so d ln m/d ln V is 0.00. The net moment doesn't change.", "Its elastic constants didn't settle whether the structure is mechanically stable, and these results are for it with its symmetry kept.", "A slope of under 1 eV in the volume is within the method's error, so even its sign is unsure.", "The remaining notes are on the crystal's structure and ground state.", "The magnetic order is undecided, since the lowest states are too close to rank with confidence.", "The gap depends on the order: in r²SCAN and on the same k-points, another state, with opposed spins and no net moment, has a gap that is 0.07 eV wider.", "A distortion to a lower symmetry strains the crystal by up to 2.9% and shifts atoms by up to 0.09 Å, which is averaged out in the structure that is given.", "Without a U, the gap in r²SCAN of a compound with moments on an open d shell can be several times too narrow."]}, "run_times": {"this_property": ["r²SCAN relaxation in a fixed cell, 9 runs (18 atoms, 144 k-points, spin-polarised): from 25 s (1 step) to 63 s (6 steps) on 16 vCPUs (Intel Xeon), summing to 6.5 min.", "r²SCAN single point with band energies, 3 runs (18 atoms, 144 k-points, bands at 60 k-points, spin-polarised): 24 to 35 s each on 16 vCPUs (Intel Xeon), summing to 93 s.", "Together these used 2.1 vCPU-hours."]}}